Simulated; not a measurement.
{"formula": "C24H14O4", "space_group": "P-1", "property": "band gap under pressure", "method": {"name": "r²SCAN+rVV10, from cells of slightly less and more volume with the shape and atoms relaxed, at 0 K", "program": "dft", "known_error": "In our tests of r²SCAN on nine mostly stiff crystals without moments, the gap's dE/d ln V was on average 1.0 eV from the measured one and its dE/dP 7 meV per GPa, though a soft crystal's error per GPa can be many times that."}, "notes": ["Its molecules, chains or layers are only weakly bound to one another, so the modulus, and any slope per GPa, is rough.", "The remaining notes are on the crystal's structure and ground state.", "In a crystal of molecules, the gap in r²SCAN+rVV10 was typically 35 to 45% narrower than by G₀W₀ in our tests."], "caution": "Some of these results are doubtful; see the notes after them.", "structure": {"cell": {"a": 7.331, "b": 7.802, "c": 8.336, "alpha": 82.92, "beta": 76.87, "gamma": 59.92}, "sites": [["C", "2i", 0.0502, 0.3172, 0.446], ["C", "2i", 0.1398, 0.515, 0.5815], ["C", "2i", 0.1881, 0.3322, 0.5264], ["C", "2i", 0.2144, 0.6417, 0.1239], ["C", "2i", 0.224, 0.7971, 0.1798], ["C", "2i", 0.2401, 0.477, 0.8634], ["C", "2i", 0.2399, 0.6267, 0.9551], ["C", "2i", 0.2619, 0.9318, 0.0696], ["C", "2i", 0.2729, 0.7638, 0.8458], ["C", "2i", 0.2842, 0.5248, 0.678], ["C", "2i", 0.2862, 0.9174, 0.9009], ["C", "2i", 0.2839, 0.7208, 0.6762], ["H", "2i", 0.0914, 0.1725, 0.407], ["H", "2i", 0.1861, 0.5366, 0.2086], ["H", "2i", 0.2021, 0.8148, 0.311], ["H", "2i", 0.2702, 0.0512, 0.1158], ["H", "2i", 0.335, 0.2002, 0.5463], ["H", "2i", 0.3096, 0.0249, 0.8167], ["H", "2i", 0.451, 0.4111, 0.6315], ["O", "2i", 0.2171, 0.3371, 0.9199], ["O", "2i", 0.2913, 0.8236, 0.555]], "relaxed_in": "r²SCAN+rVV10", "starting_structure": "a measured one from the Crystallography Open Database"}, "values": {"gap_slope_with_pressure_meV_per_GPa": -66.0, "gap_slope_with_log_volume_eV": 0.84, "least_direct_gap_slope_with_log_volume_eV": 0.65, "hydrostatic_bulk_modulus_GPa": 12.7}, "ground_state": {"method": "r²SCAN+rVV10", "program": "dft", "energy_above_hull_meV_per_atom": 229, "band_gap_eV": 2.43, "magnetic_order": "none"}, "notes_on_the_results": {"notes": ["With 2% less and more volume (steps of 0.02 in ln V), and the shape and atoms relaxed, the pressure changes by +0.28 and −0.23 GPa, which is a bulk modulus of 12.7 GPa. Each 1% of volume changes a by 0.53%, b by 0.21% and c by 0.16%, and the angles too.", "The r²SCAN+rVV10 gap changes by −17 meV when squeezed and by +17 meV when stretched, so dE/d ln V is 0.84 eV and dE/dP is −66.0 meV per GPa.", "The least direct gap changes by −13 meV when squeezed and by +13 meV when stretched, so its dE/d ln V is 0.65 eV and its dE/dP is −51.0 meV per GPa.", "A slope of under 1 eV in the volume is within the method's error, so even its sign is unsure.", "The remaining notes are on the crystal's structure and ground state.", "Its volume ends 7% smaller than in the measured structure from which it began. The calculation leaves out thermal and zero-point expansion."]}, "run_times": {"this_property": ["r²SCAN+rVV10 relaxation in a fixed cell, 11 runs (42 atoms, 120 k-points): from 18 s (4 steps) to 2.2 min (8 steps) on 16 vCPUs, summing to 11 min.", "r²SCAN+rVV10 single point with band energies, 3 runs (42 atoms): from 7 s (3×3×3 k-mesh, bands at 51 k-points) to 22 s (36 k-points, bands at 51 k-points) on 16 vCPUs, summing to 40 s.", "Together these used 3.0 vCPU-hours."]}}